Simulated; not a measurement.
{"material": "Ge/In₀.₀₆₂₅Ga₀.₉₃₇₅As₀.₆₈₇₅P₀.₃₁₂₅ on GaAs(110)", "family": "junctions between semiconductors of different families", "design": {"substrate": "GaAs", "face": "110", "first": "Ge", "second": "In0.0625Ga0.9375As0.6875P0.3125"}, "junction": "Ge/In₀.₀₆₂₅Ga₀.₉₃₇₅As₀.₆₈₇₅P₀.₃₁₂₅ on GaAs(110)", "substrate": "GaAs", "face": "110", "method": "VASP. Each layer is strained to the substrate's lattice and relaxed in r²SCAN+rVV10. Its band edges are HSE06's, plus the shift that spin–orbit coupling gives the valence edge in r²SCAN. A superlattice of the two, relaxed in r²SCAN, lines them up. An alloy's conduction edge is the centre of its lowest unfolded valley. Its valence edge comes from the centre of its cell's three top levels, split again by the standard three-band formula, with its parents' calculated splitting under this strain and the cell's own strength of spin–orbit coupling.", "check_against_measurements": {"summary": "Against 14 measured junctions between families, the barrier for holes missed by 0.38 eV on average and by up to 0.75. Ten have germanium or its tin alloy as one side, six of them from one laboratory, and all ten steps came out too large in size. Only two join a III–V to a II–VI, and both came out about 0.2 eV too small. The other two, with silicon and copper chloride, came out 0.6 eV too small, and silicon-rich layers were left out of these rules after that was seen. Ten were measured on (001), where the offset depends on the interface's make-up, and all were calculated on (110). Barriers for electrons missed by 0.34 on average, their changes were no better than predicting none, and the gaps weren't scored.", "properties": {"barrier for holes": {"bar": "missed, with values 0.38 eV off on average against a bar of 0.34, though its error in a change is 0.17 where predicting no change has 0.49", "least_change_taken_as_resolved": "0.65 eV"}}, "failed": {"barrier for electrons": "an error in a change of 0.34 eV, against a bar of 0.17 and 0.33 for predicting no change"}}, "limits": "The atoms are at rest and the interfaces abrupt. Each layer is taken as coherent and uniform, whether or not it could be grown so. This method's gaps are mostly too small, by up to about 0.3 eV in cubic III–V compounds, 0.5 in cubic II–VI ones and 0.9 in ZnO, so it can close a narrow gap that is really open. Real interfaces between families mix and dope each other, which is left out. Against the centre of the top levels in cells of 256 atoms, in r²SCAN without spin–orbit coupling, an alloy's valence edge was mostly within 0.04 eV, but up to 0.12 too low in alloys of very unlike anions, whose highest, partly localised level lay up to 0.18 above it. The small cell also mixes the valleys, so the conduction edge can lie 0.3 eV above the cell's lowest level, and is then uncertain by about 0.1.", "definition": "A barrier is the step in energy that a carrier meets in passing from the first layer into the second, as the mean of the superlattice's two interfaces. For electrons it is the second layer's conduction edge less the first's, and for holes the first layer's valence edge less the second's.", "barriers_eV": {"HSE06": {"electrons": 0.064, "holes": 0.648}, "HSE06 with spin–orbit coupling": {"electrons": 0.064, "holes": 0.676}}, "alignment_as_calculated": "of type I, with both carriers in the first layer, though its smaller barrier is near enough to zero for the method's error to change the type", "first_layer": {"material": "Ge", "cell": "four atoms", "unstrained_a_by_Vegards_law_A": 5.65, "mean_strain_in_plane_percent": 0.02, "strain_along_growth_axis_percent": 0.04, "mean_tensile_stress_in_plane_GPa": -0.0, "mean_bond_lengths_A": {"Ge–Ge": 2.447}, "band_gap_eV": {"HSE06": 0.806, "HSE06 with spin–orbit coupling": 0.711}, "HSE06_valleys_above_conduction_edge_eV": {"L": [0.0, 0.0, -0.0, -0.0], "Γ": [0.08], "Δ": [0.24, 0.24, 0.24], "X": [0.44, 0.44, 0.44]}, "r2SCAN_splitting_of_top_two_valence_bands_eV": 0.002, "structure_before_relaxing": {"cell_A": [[3.996, 0.0, 0.0], [0.0, 5.651, 0.0], [0.0, 0.0, 3.995]], "symbols": ["Ge", "Ge", "Ge", "Ge"], "positions_A": [[0.0, 0.0, 0.999], [0.0, 1.413, 2.996], [1.998, 2.826, 2.996], [1.998, 4.238, 0.999]]}, "structure_after_relaxing": {"cell_A": [[3.996, 0.0, 0.0], [0.0, 5.651, 0.0], [0.0, 0.0, 3.997]], "symbols": ["Ge", "Ge", "Ge", "Ge"], "positions_A": [[0.0, 0.0, 0.999], [-0.0, 1.413, 2.998], [1.998, 2.826, 2.998], [1.998, 4.238, 0.999]]}}, "second_layer": {"material": "In0.0625Ga0.9375As0.6875P0.3125", "cell": "one special quasirandom structure of 32 atoms", "unstrained_a_by_Vegards_law_A": 5.611, "mean_strain_in_plane_percent": 0.71, "strain_along_growth_axis_percent": -0.37, "mean_tensile_stress_in_plane_GPa": 1.2, "mean_bond_lengths_A": {"Ga–As": 2.45, "Ga–P": 2.389, "In–As": 2.578, "In–P": 2.512}, "band_gap_eV": {"HSE06": 1.518, "HSE06 with spin–orbit coupling": 1.451}, "HSE06_valleys_above_conduction_edge_eV": {"Γ": [0.0], "L": [0.25, 0.24, 0.35, 0.35], "Δ": [0.49, 0.49, 0.49], "X": [0.51, 0.52, 0.5]}, "splitting_of_top_two_valence_bands_from_its_parents_under_this_strain_eV": 0.055, "small_cells_own_highest_level_above_the_valence_edge_eV": -0.001, "structure_before_relaxing": {"cell_A": [[7.992, 0.0, 0.0], [0.0, 11.302, 0.0], [0.0, 0.0, 7.901]], "symbols": ["In", "P", "Ga", "P", "Ga", "As", "Ga", "As", "Ga", "As", "Ga", "As", "Ga", "P", "Ga", "As", "Ga", "As", "Ga", "P", "Ga", "As", "Ga", "P", "Ga", "As", "Ga", "As", "Ga", "As", "Ga", "As"], "positions_A": [[0.0, 0.0, 0.988], [0.0, 1.413, 2.963], [1.998, 2.826, 2.963], [1.998, 4.238, 0.988], [0.0, 0.0, 4.938], [0.0, 1.413, 6.914], [1.998, 2.826, 6.914], [1.998, 4.238, 4.938], [0.0, 5.651, 0.988], [0.0, 7.064, 2.963], [1.998, 8.476, 2.963], [1.998, 9.889, 0.988], [0.0, 5.651, 4.938], [0.0, 7.064, 6.914], [1.998, 8.476, 6.914], [1.998, 9.889, 4.938], [3.996, 0.0, 0.988], [3.996, 1.413, 2.963], [5.994, 2.826, 2.963], [5.994, 4.238, 0.988], [3.996, 0.0, 4.938], [3.996, 1.413, 6.914], [5.994, 2.826, 6.914], [5.994, 4.238, 4.938], [3.996, 5.651, 0.988], [3.996, 7.064, 2.963], [5.994, 8.476, 2.963], [5.994, 9.889, 0.988], [3.996, 5.651, 4.938], [3.996, 7.064, 6.914], [5.994, 8.476, 6.914], [5.994, 9.889, 4.938]]}, "structure_after_relaxing": {"cell_A": [[7.992, 0.0, 0.0], [0.0, 11.302, 0.0], [0.0, 0.0, 7.906]], "symbols": ["In", "P", "Ga", "P", "Ga", "As", "Ga", "As", "Ga", "As", "Ga", "As", "Ga", "P", "Ga", "As", "Ga", "As", "Ga", "P", "Ga", "As", "Ga", "P", "Ga", "As", "Ga", "As", "Ga", "As", "Ga", "As"], "positions_A": [[-0.006, 0.041, 1.032], [-0.008, 1.542, 3.046], [1.962, 2.86, 2.939], [1.985, 4.244, 0.991], [-0.0, 0.07, 4.897], [-0.007, 1.534, 6.839], [2.013, 2.885, 6.95], [2.0, 4.268, 4.943], [-0.003, 5.61, 0.947], [-0.007, 7.029, 2.96], [2.01, 8.426, 2.983], [2.07, 9.804, 0.983], [-0.044, 5.645, 4.984], [-0.009, 7.024, 6.923], [1.958, 8.395, 6.896], [1.979, 9.896, 4.941], [4.001, -0.01, 0.982], [4.002, 1.452, 2.956], [6.027, 2.896, 2.979], [6.006, 4.245, 0.989], [3.995, 0.009, 4.946], [4.003, 1.452, 6.926], [5.981, 2.919, 6.908], [5.996, 4.262, 4.943], [3.997, 5.564, 0.993], [4.004, 7.009, 2.971], [5.983, 8.438, 2.975], [5.92, 9.807, 0.982], [4.045, 5.598, 4.937], [4.002, 7.01, 6.911], [6.032, 8.405, 6.904], [6.012, 9.897, 4.942]]}}, "superlattice_before_relaxing": {"cell_A": [[7.992, 0.0, 0.0], [0.0, 11.302, 0.0], [0.0, 0.0, 31.799]], "symbols": ["Ge", "Ge", "Ge", "Ge", "Ge", "Ge", "Ge", "Ge", "Ge", "Ge", "Ge", "Ge", "Ge", "Ge", "Ge", "Ge", "Ge", "Ge", "Ge", "Ge", "Ge", "Ge", "Ge", "Ge", "Ge", "Ge", "Ge", "Ge", "Ge", "Ge", "Ge", "Ge", "Ge", "Ge", "Ge", "Ge", "Ge", "Ge", "Ge", "Ge", "Ge", "Ge", "Ge", "Ge", "Ge", "Ge", "Ge", "Ge", "Ge", "Ge", "Ge", "Ge", "Ge", "Ge", "Ge", "Ge", "Ge", "Ge", "Ge", "Ge", "Ge", "Ge", "Ge", "Ge", "In", "P", "Ga", "P", "Ga", "As", "Ga", "As", "Ga", "As", "Ga", "As", "Ga", "P", "Ga", "As", "Ga", "As", "Ga", "P", "Ga", "As", "Ga", "P", "Ga", "As", "Ga", "As", "Ga", "As", "Ga", "As", "In", "P", "Ga", "P", "Ga", "As", "Ga", "As", "Ga", "As", "Ga", "As", "Ga", "P", "Ga", "As", "Ga", "As", "Ga", "P", "Ga", "As", "Ga", "P", "Ga", "As", "Ga", "As", "Ga", "As", "Ga", "As"], "positions_A": [[0.0, 0.0, 0.999], [0.0, 1.413, 2.998], [1.998, 2.826, 2.998], [1.998, 4.238, 0.999], [0.0, 0.0, 4.996], [0.0, 1.413, 6.994], [1.998, 2.826, 6.994], [1.998, 4.238, 4.996], [0.0, 0.0, 8.993], [0.0, 1.413, 10.991], [1.998, 2.826, 10.991], [1.998, 4.238, 8.993], [0.0, 0.0, 12.99], [0.0, 1.413, 14.988], [1.998, 2.826, 14.988], [1.998, 4.238, 12.99], [0.0, 5.651, 0.999], [0.0, 7.064, 2.998], [1.998, 8.477, 2.998], [1.998, 9.889, 0.999], [0.0, 5.651, 4.996], [0.0, 7.064, 6.994], [1.998, 8.477, 6.994], [1.998, 9.889, 4.996], [0.0, 5.651, 8.993], [0.0, 7.064, 10.991], [1.998, 8.477, 10.991], [1.998, 9.889, 8.993], [0.0, 5.651, 12.99], [0.0, 7.064, 14.988], [1.998, 8.477, 14.988], [1.998, 9.889, 12.99], [3.996, 0.0, 0.999], [3.996, 1.413, 2.998], [5.994, 2.826, 2.998], [5.994, 4.238, 0.999], [3.996, 0.0, 4.996], [3.996, 1.413, 6.994], [5.994, 2.826, 6.994], [5.994, 4.238, 4.996], [3.996, 0.0, 8.993], [3.996, 1.413, 10.991], [5.994, 2.826, 10.991], [5.994, 4.238, 8.993], [3.996, 0.0, 12.99], [3.996, 1.413, 14.988], [5.994, 2.826, 14.988], [5.994, 4.238, 12.99], [3.996, 5.651, 0.999], [3.996, 7.064, 2.998], [5.994, 8.477, 2.998], [5.994, 9.889, 0.999], [3.996, 5.651, 4.996], [3.996, 7.064, 6.994], [5.994, 8.477, 6.994], [5.994, 9.889, 4.996], [3.996, 5.651, 8.993], [3.996, 7.064, 10.991], [5.994, 8.477, 10.991], [5.994, 9.889, 8.993], [3.996, 5.651, 12.99], [3.996, 7.064, 14.988], [5.994, 8.477, 14.988], [5.994, 9.889, 12.99], [7.986, 0.041, 17.019], [7.983, 1.542, 19.033], [1.962, 2.86, 18.927], [1.985, 4.244, 16.978], [7.992, 0.07, 20.884], [7.985, 1.534, 22.826], [2.013, 2.885, 22.937], [2.0, 4.268, 20.93], [7.989, 5.61, 16.934], [7.985, 7.029, 18.947], [2.01, 8.426, 18.97], [2.07, 9.804, 16.97], [7.947, 5.645, 20.971], [7.983, 7.024, 22.91], [1.958, 8.395, 22.884], [1.979, 9.896, 20.929], [4.001, 11.292, 16.969], [4.002, 1.452, 18.943], [6.027, 2.896, 18.966], [6.006, 4.245, 16.976], [3.995, 0.009, 20.933], [4.003, 1.452, 22.914], [5.981, 2.919, 22.896], [5.996, 4.262, 20.931], [3.997, 5.564, 16.98], [4.004, 7.009, 18.959], [5.983, 8.438, 18.962], [5.92, 9.807, 16.969], [4.045, 5.598, 20.924], [4.002, 7.01, 22.898], [6.032, 8.405, 22.891], [6.012, 9.897, 20.929], [7.986, 0.041, 24.925], [7.983, 1.542, 26.939], [1.962, 2.86, 26.833], [1.985, 4.244, 24.884], [7.992, 0.07, 28.79], [7.985, 1.534, 30.732], [2.013, 2.885, 30.843], [2.0, 4.268, 28.836], [7.989, 5.61, 24.84], [7.985, 7.029, 26.853], [2.01, 8.426, 26.876], [2.07, 9.804, 24.876], [7.947, 5.645, 28.877], [7.983, 7.024, 30.816], [1.958, 8.395, 30.79], [1.979, 9.896, 28.834], [4.001, 11.292, 24.875], [4.002, 1.452, 26.849], [6.027, 2.896, 26.872], [6.006, 4.245, 24.882], [3.995, 0.009, 28.839], [4.003, 1.452, 30.82], [5.981, 2.919, 30.802], [5.996, 4.262, 28.837], [3.997, 5.564, 24.886], [4.004, 7.009, 26.865], [5.983, 8.438, 26.868], [5.92, 9.807, 24.875], [4.045, 5.598, 28.83], [4.002, 7.01, 30.804], [6.032, 8.405, 30.797], [6.012, 9.897, 28.835]]}, "superlattice_after_relaxing": {"cell_A": [[7.992, 0.0, 0.0], [0.0, 11.302, 0.0], [0.0, 0.0, 31.799]], "symbols": ["Ge", "Ge", "Ge", "Ge", "Ge", "Ge", "Ge", "Ge", "Ge", "Ge", "Ge", "Ge", "Ge", "Ge", "Ge", "Ge", "Ge", "Ge", "Ge", "Ge", "Ge", "Ge", "Ge", "Ge", "Ge", "Ge", "Ge", "Ge", "Ge", "Ge", "Ge", "Ge", "Ge", "Ge", "Ge", "Ge", "Ge", "Ge", "Ge", "Ge", "Ge", "Ge", "Ge", "Ge", "Ge", "Ge", "Ge", "Ge", "Ge", "Ge", "Ge", "Ge", "Ge", "Ge", "Ge", "Ge", "Ge", "Ge", "Ge", "Ge", "Ge", "Ge", "Ge", "Ge", "In", "P", "Ga", "P", "Ga", "As", "Ga", "As", "Ga", "As", "Ga", "As", "Ga", "P", "Ga", "As", "Ga", "As", "Ga", "P", "Ga", "As", "Ga", "P", "Ga", "As", "Ga", "As", "Ga", "As", "Ga", "As", "In", "P", "Ga", "P", "Ga", "As", "Ga", "As", "Ga", "As", "Ga", "As", "Ga", "P", "Ga", "As", "Ga", "As", "Ga", "P", "Ga", "As", "Ga", "P", "Ga", "As", "Ga", "As", "Ga", "As", "Ga", "As"], "positions_A": [[-0.002, 0.031, 1.039], [0.003, 1.51, 2.987], [1.997, 2.928, 2.992], [1.995, 4.289, 0.962], [0.0, 0.091, 4.982], [0.0, 1.507, 6.976], [1.999, 2.918, 7.003], [2.001, 4.322, 5.001], [0.0, 0.089, 8.963], [-0.0, 1.483, 10.964], [1.996, 2.9, 11.006], [1.999, 4.324, 9.008], [-0.001, 0.095, 12.973], [0.002, 1.547, 14.927], [2.017, 2.913, 14.981], [2.009, 4.344, 12.988], [-0.001, 5.72, 0.981], [0.002, 7.163, 2.973], [1.999, 8.577, 3.002], [1.988, 9.909, 0.957], [0.001, 5.733, 4.967], [0.0, 7.146, 6.973], [1.999, 8.562, 6.997], [1.999, 9.98, 5.002], [0.001, 5.741, 8.982], [-0.0, 7.156, 10.979], [1.994, 8.577, 11.0], [1.996, 9.979, 8.993], [0.0, 5.742, 12.974], [0.001, 7.053, 15.031], [2.011, 8.455, 14.959], [2.0, 9.974, 13.02], [4.0, 0.014, 1.012], [3.995, 1.504, 2.969], [5.997, 2.923, 2.977], [5.998, 4.29, 0.945], [3.997, 0.094, 4.979], [3.997, 1.504, 6.983], [5.994, 2.919, 6.998], [5.992, 4.321, 4.989], [3.997, 0.087, 8.979], [3.996, 1.488, 10.985], [5.996, 2.901, 11.01], [5.994, 4.324, 9.007], [3.996, 0.097, 12.999], [3.993, 1.459, 15.031], [5.974, 2.909, 14.997], [5.983, 4.343, 12.998], [3.997, 5.692, 1.033], [3.995, 7.161, 2.992], [5.994, 8.571, 3.01], [6.005, 9.911, 0.975], [3.996, 5.737, 4.981], [3.997, 7.147, 6.98], [5.994, 8.562, 6.999], [5.994, 9.979, 5.005], [3.996, 5.741, 8.982], [3.997, 7.172, 10.963], [5.998, 8.577, 10.998], [5.997, 9.979, 8.993], [3.996, 5.752, 12.937], [3.994, 7.022, 15.006], [5.98, 8.449, 14.951], [5.992, 9.973, 13.017], [7.989, 0.02, 16.983], [7.981, 1.448, 19.057], [1.963, 2.759, 18.935], [1.99, 4.168, 16.993], [7.991, -0.023, 20.902], [7.983, 1.441, 22.847], [2.009, 2.796, 22.932], [1.996, 4.185, 20.929], [7.991, 5.532, 16.954], [7.983, 6.932, 18.977], [2.01, 8.321, 18.976], [2.076, 9.77, 17.015], [7.945, 5.562, 21.001], [7.983, 6.945, 22.93], [1.956, 8.314, 22.885], [1.979, 9.807, 20.926], [3.997, 11.274, 16.962], [4.003, 1.364, 18.978], [6.025, 2.799, 18.988], [6.001, 4.172, 17.011], [3.995, -0.085, 20.952], [4.002, 1.365, 22.923], [5.981, 2.831, 22.896], [5.997, 4.18, 20.94], [3.996, 5.518, 16.946], [4.005, 6.91, 18.968], [5.982, 8.337, 18.96], [5.914, 9.773, 16.997], [4.044, 5.512, 20.943], [4.002, 6.93, 22.912], [6.033, 8.324, 22.891], [6.011, 9.807, 20.923], [7.986, -0.042, 24.958], [7.984, 1.474, 26.971], [1.963, 2.789, 26.819], [1.984, 4.161, 24.871], [7.991, -0.029, 28.802], [7.983, 1.385, 30.802], [1.998, 2.796, 30.838], [1.991, 4.176, 28.83], [7.989, 5.523, 24.85], [7.985, 6.941, 26.86], [2.012, 8.332, 26.864], [2.072, 9.722, 24.875], [7.946, 5.562, 28.889], [7.982, 7.014, 30.791], [1.939, 8.416, 30.823], [1.978, 9.814, 28.801], [4.001, 11.212, 24.885], [4.001, 1.38, 26.853], [6.026, 2.822, 26.855], [6.006, 4.162, 24.871], [3.995, -0.092, 28.82], [4.005, 1.384, 30.78], [5.995, 2.841, 30.781], [6.004, 4.173, 28.818], [3.997, 5.478, 24.894], [4.003, 6.91, 26.884], [5.98, 8.341, 26.858], [5.918, 9.724, 24.875], [4.044, 5.51, 28.869], [4.005, 7.039, 30.788], [6.052, 8.434, 30.837], [6.012, 9.815, 28.803]]}, "run_times": ["r²SCAN+rVV10 relaxation of a strained layer in VASP, 2 runs (4 to 32 atoms): 121 to 1,789 s each on 16 vCPUs (AMD EPYC).", "r²SCAN and HSE06 levels of a strained layer in VASP, 2 runs (4 to 32 atoms): 413 to 2,069 s each on 16 vCPUs (AMD EPYC).", "r²SCAN levels of a strained layer, without and with spin–orbit coupling, in VASP, 2 runs (4 to 32 atoms): 45 to 797 s each on 16 vCPUs (AMD EPYC).", "r²SCAN relaxation of the superlattice in VASP (128 atoms): 1,432 s on 60 vCPUs (Intel Xeon)."]}